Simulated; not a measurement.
{"title": "an adsorbed Ta atom taking Br from the terrace, and leaving as TaBr, on Ta(110) with 1 Br on the cell's terrace", "sort": "a metal adatom's uptake of a ligand, and its desorption", "process": "chemical etching, by neutral molecules or atoms in a vacuum, with no ions, light or solvent", "equation": "*Ta + *Br → TaBr(g)", "notation": "A star marks an atom or group that is bound to the metal, and (g) one molecule in the gas. The adatom is written with every ligand that touches it, whether or not that also touches the terrace.", "surface": "Ta(110), with one Ta adatom as *Ta, and 1 further Br on the terrace in each cell (0.8 per nm²). A learned potential relaxed 240 arrangements, and DFT 3 of the lowest that have just those ligands on the adatom, a further Br near it and a whole terrace. The lowest that kept those ligands and the terrace in DFT is used, and another form may be lower.", "series": [{"series": "A metal's adatom takes a ligand from the terrace and desorbs (the element that it takes: Br; the atoms of that element that it already has: 0; its other ligands, which are O atoms: 0; the atoms of that element on the cell's terrace: 1)", "what_changes": "the metal and its face", "here": "Ta on Ta(110)"}, {"series": "A metal's adatom takes a ligand from the terrace and desorbs (the metal and its face: Ta on Ta(110); the atoms of that element that it already has: 0; its other ligands, which are O atoms: 0; the atoms of that element on the cell's terrace: 1)", "what_changes": "the element that it takes", "here": "Br"}, {"series": "A metal's adatom takes a ligand from the terrace and desorbs (the metal and its face: Ta on Ta(110); the element that it takes: Br; its other ligands, which are O atoms: 0; the atoms of that element on the cell's terrace: 1)", "what_changes": "the atoms of that element that it already has", "here": 0}], "method": {"slab": "The slab was cut from the bulk crystal, with 4 atomic layers. The lowest 2 are held at the bulk's places. For this record DFT relaxed all but the 32 held atoms of the slab's 66 (Ta₆₅Br), in a periodic cell of 11.41 by 11.41 Å at 109° (1.23 nm²) that is 22.5 Å high.", "dft": "Plane-wave PAW DFT, with a cutoff of 510 eV (around which the plane waves fade out), a 3×3 mesh of k-points shifted from Γ by 0.5 and 0.5 of a step, Gaussian smearing of 0.2 eV and a dipole correction. Each gas is one molecule in a box, at the same cutoff. Structures were converged on r²SCAN+rVV10's own forces, to 0.03 eV/Å unless a doubt says otherwise, by our optimiser, in which a learned potential only chooses the next point. Each energy is then a single point with a search for lower electronic states, magnetic ones included. The values in rev-vdW-DF2 and RPBE are such single points on r²SCAN+rVV10's structures, and not those methods' own minima or saddles. RPBE has no dispersion term, so can put a state that dispersion binds, as it does a large adsorbed molecule, far too high.", "search": "Paths were searched with the potential PET-MAD (PET-MAD-S 1.6, learned from r²SCAN without spin), with D3(BJ) added. From 2 choices of reacting atoms it relaxed 109 poses with the bonds half made, tried to climb from 2 of them to saddles, and drove the bonds from 10 other starts, and found 12 paths, repeats included. The choices were of these sorts: with Br pulled along the terrace; with Br pulled off the terrace. 6 of the lowest paths were then tried in DFT. Each saddle has a negative curvature in DFT, and was followed down on both sides. A lower path, or another reaction altogether, may exist. Beside those counts, a second search from 21 new starts, with another learned potential, offered DFT two further paths. The path from those searches leaves out a move of over 1 Å on the terrace. So a learned potential tried 98 hops, turns and uptakes, in search of a whole route, with any minima that the terrace's symmetry or an exchange of like atoms relates taken as one. DFT sized 3 routes, by a few steps of relaxation at new minima, and across the proposed modes of new saddles. The record gives the best that DFT then followed, with each saddle converged and followed down on both sides, and from intermediate 1 on it's the earlier path. ", "zero_point_terms": "They are harmonic, from the vibrations of 9 atoms at and around the reacting bonds, with all the others held.", "warnings": "The optimiser's points go through the program's interface for dynamics, which can warn of a trajectory's energy whenever the search jumps to an unrelated structure. A real change of electronic state at a given structure shows against its single point, and is then listed as a doubt."}, "known_errors": ["This sort of step hasn't been checked against measurements. In a related check of 14 measured bonds of H, O, Cl and I atoms to metals, r²SCAN+rVV10 overbound by a mean 12% (28% in the four with a halogen), where RPBE erred by 5%.", "In 25 such steps whose site and path were searched again, from other seeds and harder, the barrier moved by a mean 0.09 eV (16%). It fell by 0.1 to 0.2 eV in four, and rose by 0.1 to 0.5 eV in six. ", "Energies are electronic ones, extrapolated to no smearing, with no zero-point, thermal or entropy terms and no spin–orbit coupling. They hold for this slab and coverage, and the slab's size wasn't varied for this case.", "The adatom stands for one that a step edge, an ion or earlier etching has supplied, and the cost of making it isn't included. Real metals often etch through a thicker reacted layer, or as dimers and trimers, which weren't calculated."], "doubts": ["The leaving molecule has an open shell, for which semilocal DFT without spin–orbit coupling is less sure. That bears only on the energies to the gas."], "reacting_bonds": {"mechanism_searched": "The adatom binds one more Br, which may also stay bound to the terrace. The path ends at the adsorbed TaBr, if that has a minimum, and the desorption is then given only as an energy.", "bonds_to_form": ["Ta65–Br66"], "bonds_free_to_break_or_stay": ["Ta52–Br66", "Ta53–Br66", "Ta56–Br66"]}, "outcome": "Two saddles were found on the path. The step's largest rise is from the surface before the step to the products apart. The path's end is barely a minimum, and would hardly last. The barrier's saddle is that of the approach across the terrace, with the new bond's atoms still 3.8 Å apart. The new bond forms over another saddle than the barrier's, which r²SCAN+rVV10 puts at +0.43 eV from the surface before the step. At the path's end the new ligand is on 3 terrace atoms.", "values": [{"quantity": "barrier", "definition": "The energy of saddle 1 less that of the surface before the step. It's the path's largest rise from a minimum to a later saddle.", "eV": {"r²SCAN+rVV10": 0.49, "rev-vdW-DF2": 0.41, "RPBE": 0.39}, "agreement": "The slab's 2 methods with dispersion span 0.08 eV, or 16% of r²SCAN+rVV10's value.", "zero_point_term_to_add_eV": {"r²SCAN+rVV10": -0.01}}, {"quantity": "reverse barrier", "definition": "The energy of saddle 2 less that of the path's end. It's the largest such rise on the way back from the path's end, from a minimum that has the new bond, and before any clearly lower one that lacks it.", "eV": {"r²SCAN+rVV10": 0.01, "rev-vdW-DF2": 0.01, "RPBE": 0.01}, "agreement": "The slab's 2 methods with dispersion span 0.00 eV.", "zero_point_term_to_add_eV": {"r²SCAN+rVV10": 0.0}}, {"quantity": "largest rise", "definition": "Each method's own largest rise from one state to a later one, between the reactants and the products, among the states that it calculated. In r²SCAN+rVV10 it's from the surface before the step to the products apart.", "eV": {"r²SCAN+rVV10": 7.32, "rev-vdW-DF2": 7.21, "RPBE": 6.07}, "agreement": "The slab's 2 methods with dispersion span 0.11 eV, or 2% of r²SCAN+rVV10's value.", "zero_point_term_to_add_eV": {"r²SCAN+rVV10": -0.04}}, {"quantity": "reaction energy", "definition": "The energy of the products apart less that of the surface before the step. It's negative where the step releases energy. The surface after was relaxed from this path's end, and may not be in its lowest form.", "eV": {"r²SCAN+rVV10": 7.32, "rev-vdW-DF2": 7.21, "RPBE": 6.07}, "agreement": "The slab's 2 methods with dispersion agree on the sign, and span 0.11 eV, or 2% of r²SCAN+rVV10's value. RPBE, without dispersion, has the same sign as r²SCAN+rVV10.", "zero_point_term_to_add_eV": {"r²SCAN+rVV10": -0.04}}, {"quantity": "reaction energy before anything leaves", "definition": "The energy of the path's end less that of the surface before the step. The path's end may not be the adsorbed product's lowest form.", "eV": {"r²SCAN+rVV10": 0.42, "rev-vdW-DF2": 0.37, "RPBE": 0.4}, "agreement": "The slab's 2 methods with dispersion agree on the sign, and span 0.05 eV, or 12% of r²SCAN+rVV10's value. RPBE, without dispersion, has the same sign as r²SCAN+rVV10.", "zero_point_term_to_add_eV": {"r²SCAN+rVV10": 0.0}}, {"quantity": "desorption energy of what leaves", "definition": "The energy of the products apart less that of the path's end. It includes the surface's relaxation afterwards, and no barrier to it was searched for. The path's end may not be the adsorbed product's lowest form.", "eV": {"r²SCAN+rVV10": 6.9, "rev-vdW-DF2": 6.83, "RPBE": 5.67}, "agreement": "The slab's 2 methods with dispersion agree on the sign, and span 0.07 eV, or 1% of r²SCAN+rVV10's value. RPBE, without dispersion, has the same sign as r²SCAN+rVV10.", "zero_point_term_to_add_eV": {"r²SCAN+rVV10": -0.04}}], "rate_constants": {"about": "log₁₀ of rates in s⁻¹ over one saddle at one site, by harmonic transition-state theory. Each takes its method's energies, and r²SCAN+rVV10's quantum vibrations of the atoms that the zero-point terms cover, with those under 50 cm⁻¹ raised to that. The spread is that of the methods with dispersion. It isn't the whole error, since tunnelling, other paths, anharmonic motion and the other atoms' entropy are left out. None is given where a barrier is too low for the theory, or from a molecule that the method binds by under 3kT. They haven't been checked against measurements, and aren't rates of growth or etching.", "tables": [{"of": "From the surface before the step over saddle 1. The products lie above this saddle, so the whole step can be far slower.", "rates": [{"celsius": 25, "log10_per_second": {"r²SCAN+rVV10": 4.2, "rev-vdW-DF2": 5.6, "RPBE": 5.9}, "spread_in_decades": 1.4}, {"celsius": 250, "log10_per_second": {"r²SCAN+rVV10": 7.8, "rev-vdW-DF2": 8.5, "RPBE": 8.7}, "spread_in_decades": 0.7}, {"celsius": 600, "log10_per_second": {"r²SCAN+rVV10": 9.6, "rev-vdW-DF2": 10.1, "RPBE": 10.2}, "spread_in_decades": 0.5}]}]}, "notes": ["A separate search found no form of the adsorbed product that lies more than 0.05 eV below the path's end in r²SCAN+rVV10.", "rev-vdW-DF2's values are less sure, since the program warned of the leaving gas (changed orbitals, changed spin, unconfirmed state).", "In rev-vdW-DF2 the atoms' moments differ much from r²SCAN+rVV10's in the surface before the step, saddle 1, intermediate 1, saddle 2 and the path's end.", "In RPBE the atoms' moments differ much from r²SCAN+rVV10's in intermediate 1, saddle 2 and the path's end."], "states": {"about": "All of these are r²SCAN+rVV10's, unless a key names another method. An atom's number is its place in the cell, and a bonded neighbour is any atom within about 1.3 times the sum of the covalent radii, which at a saddle can be a mere contact. Energies count from the surface before the step, with any arriving gas far away. An imaginary wavenumber is from DFT's curvature along a direction that the optimiser's model gave, so its size is a lower limit. Atoms' moments are Hirshfeld's. Where a molecule has no bound empty level, its LUMO is a state of its box. A d band's centre is taken from 10 eV below the Fermi level to 5 eV above. The dipole is the whole cell's, and is positive where its positive end is on top.", "in_order": [{"state": "the surface before the step", "is": "a minimum", "energy_eV": 0.0, "lengths_Å": {"Ta65–Br66": 4.52, "Ta52–Br66": 4.41, "Ta53–Br66": 2.88, "Ta56–Br66": 2.66}, "bonded_neighbours_Å": {"Ta52": "10 Ta at 2.77 to 3.31", "Ta53": "11 Ta at 2.86 to 3.35, Br66 2.88", "Ta56": "Br66 2.66, 10 Ta at 2.73 to 3.54", "Ta65": "Ta54 2.57, Ta49 2.57, Ta53 2.87, Ta50 2.87", "Br66": "Ta56 2.66, Ta57 2.66, Ta53 2.88, Ta60 3.27"}, "bader_charges_e": {"Ta52": -0.13, "Ta53": 0.24, "Ta56": 0.04, "Ta65": -0.21, "Br66": -0.66}, "moments_muB": {"cell": 0.71, "Ta52": -0.01, "Ta53": 0.04, "Ta56": -0.02, "Ta65": 0.84, "Br66": 0.0}, "work_function_eV": 4.3, "d_band_centres_from_the_fermi_level_eV": {"Ta52": 0.63, "Ta53": 0.63, "Ta56": 0.54, "Ta65": 0.69}, "dipole_e_Å": 0.49}, {"state": "the path's start", "is": "a minimum", "energy_eV": 0.0, "lengths_Å": {"Ta65–Br66": 4.52, "Ta52–Br66": 4.41, "Ta53–Br66": 2.88, "Ta56–Br66": 2.66}}, {"state": "saddle 1", "is": "a saddle", "energy_eV": 0.49, "lengths_Å": {"Ta65–Br66": 3.82, "Ta52–Br66": 3.41, "Ta53–Br66": 2.69, "Ta56–Br66": 2.62}, "angles_deg": {"Ta52–Br66–Ta65": 77, "Ta53–Br66–Ta65": 49, "Ta56–Br66–Ta65": 116}, "imaginary_wavenumber_per_cm": 59, "bonded_neighbours_Å": {"Ta52": "10 Ta at 2.78 to 3.40", "Ta53": "Br66 2.69, 11 Ta at 2.81 to 3.40", "Ta56": "Br66 2.62, 10 Ta at 2.70 to 3.41", "Ta65": "Ta54 2.57, Ta49 2.59, Ta50 2.84, Ta53 2.89", "Br66": "Ta56 2.62, Ta53 2.69"}, "bader_charges_e": {"Ta52": -0.09, "Ta53": 0.29, "Ta56": 0.13, "Ta65": -0.17, "Br66": -0.66}, "moments_muB": {"cell": 0.71, "Ta52": -0.03, "Ta53": 0.03, "Ta56": -0.03, "Ta65": 0.85, "Br66": 0.01}, "work_function_eV": 4.35, "dipole_e_Å": 0.46, "other_bonds_since_the_reactants": "Ta57–Br66 and Ta60–Br66 parted"}, {"state": "intermediate 1", "is": "a minimum", "energy_eV": 0.28, "lengths_Å": {"Ta65–Br66": 3.66, "Ta52–Br66": 2.71, "Ta53–Br66": 2.79, "Ta56–Br66": 2.69}, "bonded_neighbours_Å": {"Ta52": "Br66 2.71, 10 Ta at 2.77 to 3.43", "Ta53": "Br66 2.79, 11 Ta at 2.83 to 3.43", "Ta56": "Br66 2.69, 10 Ta at 2.74 to 3.31", "Ta65": "Ta54 2.56, Ta49 2.61, Ta50 2.82, Ta53 2.93", "Br66": "Ta56 2.69, Ta52 2.71, Ta53 2.79"}, "bader_charges_e": {"Ta52": 0.05, "Ta53": 0.24, "Ta56": 0.1, "Ta65": -0.18, "Br66": -0.67}, "moments_muB": {"cell": 0.78, "Ta52": -0.02, "Ta53": 0.04, "Ta56": -0.03, "Ta65": 0.83, "Br66": 0.01}, "work_function_eV": 4.36, "dipole_e_Å": 0.45, "other_bonds_since_the_reactants": "Ta57–Br66 and Ta60–Br66 parted"}, {"state": "saddle 2", "is": "a saddle", "energy_eV": 0.43, "lengths_Å": {"Ta65–Br66": 3.09, "Ta52–Br66": 2.68, "Ta53–Br66": 2.71, "Ta56–Br66": 3.19}, "angles_deg": {"Ta52–Br66–Ta65": 111, "Ta53–Br66–Ta65": 64, "Ta56–Br66–Ta65": 124}, "imaginary_wavenumber_per_cm": 41, "bonded_neighbours_Å": {"Ta52": "Br66 2.68, 10 Ta at 2.73 to 3.55", "Ta53": "Br66 2.71, 11 Ta at 2.80 to 3.55", "Ta56": "10 Ta at 2.76 to 3.32, Br66 3.19", "Ta65": "Ta54 2.55, Ta49 2.63, Ta50 2.77, Ta53 3.09, Br66 3.09", "Br66": "Ta52 2.68, Ta53 2.71, Ta49 3.08, Ta65 3.09, Ta56 3.19"}, "bader_charges_e": {"Ta52": 0.0, "Ta53": 0.18, "Ta56": -0.05, "Ta65": -0.1, "Br66": -0.67}, "moments_muB": {"cell": 0.79, "Ta52": -0.01, "Ta53": 0.01, "Ta56": -0.01, "Ta65": 0.84, "Br66": 0.02}, "work_function_eV": 4.34, "dipole_e_Å": 0.47, "other_bonds_since_the_reactants": "Ta49–Br66 formed, and Ta57–Br66 and Ta60–Br66 parted"}, {"state": "the path's end", "is": "a minimum", "energy_eV": 0.42, "lengths_Å": {"Ta65–Br66": 2.86, "Ta52–Br66": 2.72, "Ta53–Br66": 2.74, "Ta56–Br66": 3.48}, "bonded_neighbours_Å": {"Ta52": "Br66 2.72, 10 Ta at 2.74 to 3.50", "Ta53": "Br66 2.74, 11 Ta at 2.81 to 3.50", "Ta56": "10 Ta at 2.77 to 3.32", "Ta65": "Ta54 2.55, Ta49 2.64, Ta50 2.77, Ta53 3.13, Br66 2.86", "Br66": "Ta52 2.72, Ta53 2.74, Ta65 2.86, Ta49 2.90"}, "bader_charges_e": {"Ta52": -0.01, "Ta53": 0.17, "Ta56": -0.09, "Ta65": -0.05, "Br66": -0.68}, "moments_muB": {"cell": 0.72, "Ta52": -0.02, "Ta53": 0.0, "Ta56": -0.01, "Ta65": 0.8, "Br66": 0.03}, "work_function_eV": 4.35, "dipole_e_Å": 0.46, "other_bonds_since_the_reactants": "Ta49–Br66 formed, and Ta57–Br66 and Ta60–Br66 parted"}, {"state": "the surface after the step", "is": "a minimum", "bonded_neighbours_Å": {"Ta52": "10 Ta at 2.78 to 3.30", "Ta53": "10 Ta at 2.78 to 3.29", "Ta56": "10 Ta at 2.78 to 3.29"}, "bader_charges_e": {"Ta52": -0.13, "Ta53": -0.13, "Ta56": -0.13}, "work_function_eV": 4.98, "dipole_e_Å": 0.04}, {"state": "the leaving gas", "is": "a molecule of TaBr", "lengths_Å": {"Ta65–Br66": 2.42}, "bonded_neighbours_Å": {"Ta65": "Br66 2.42", "Br66": "Ta65 2.42"}, "bader_charges_e": {"Ta65": 0.58, "Br66": -0.58}, "moments_muB": {"molecule": 4.0, "Ta65": 3.9}, "homo_lumo_gap_eV": {"r²SCAN+rVV10": 0.95}}]}, "structures": {"about": "Positions in Å of the reacting groups and the atoms that hold them, with the vacuum along +z. The minima and saddles are r²SCAN+rVV10's. The slab is periodic in its plane, so two bonded atoms may be printed a cell apart.", "the path's start": "Ta49 3.75 5.32 12.82; Ta50 2.85 8.07 12.96; Ta52 4.76 2.67 12.89; Ta53 6.60 5.42 13.04; Ta54 5.74 8.14 12.82; Ta56 7.56 2.57 12.94; Ta57 9.61 5.46 12.94; Ta60 10.49 2.67 12.91; Ta65 4.70 6.76 14.73; Br66 8.39 4.15 14.91", "saddle 1": "Ta49 3.73 5.33 12.81; Ta50 2.82 8.09 12.96; Ta52 4.73 2.67 12.96; Ta53 6.59 5.51 13.03; Ta54 5.72 8.17 12.82; Ta56 7.66 2.55 12.94; Ta57 9.61 5.35 12.91; Ta60 10.50 2.63 12.89; Ta65 4.65 6.81 14.72; Br66 7.07 3.89 15.12", "saddle 2": "Ta49 3.75 5.32 12.89; Ta50 2.85 8.05 12.95; Ta52 4.70 2.57 12.93; Ta53 6.72 5.49 12.98; Ta54 5.76 8.16 12.80; Ta56 7.64 2.66 12.93; Ta57 9.57 5.36 12.90; Ta60 10.44 2.66 12.90; Ta65 4.65 6.96 14.75; Br66 5.62 4.04 14.98", "the path's end": "Ta49 3.74 5.34 12.90; Ta50 2.84 8.06 12.94; Ta52 4.72 2.59 12.93; Ta53 6.72 5.47 12.98; Ta54 5.77 8.16 12.79; Ta56 7.65 2.65 12.91; Ta57 9.56 5.36 12.90; Ta60 10.45 2.67 12.90; Ta65 4.64 6.98 14.76; Br66 5.37 4.22 15.01"}, "run_times": ["search for an adatom's site with the learned potential PET-MAD and D3(BJ), 2 runs (66 atoms): 233 to 309 s each on 16 vCPUs (AMD EPYC).", "r²SCAN+rVV10 relaxation, with the learned potential PET-MAD choosing the steps, 3 runs (66 atoms): 457 to 624 s each on 16 vCPUs (AMD EPYC 9755, Intel Xeon 6975P-C).", "r²SCAN+rVV10 single point, with a search for lower electronic states, 3 runs (66 atoms): 2,598 to 5,021 s each on 16 vCPUs (Intel Xeon).", "r²SCAN+rVV10 relaxation, with the learned potential PET-MAD choosing the steps, 8 runs (64 to 66 atoms): 696 to 1,465 s each on 32 vCPUs (AMD EPYC, Intel Xeon, Intel Xeon 6975P-C).", "r²SCAN+rVV10 single point, with a search for lower electronic states, 12 runs (64 to 66 atoms): 584 to 2,453 s each on 32 vCPUs (AMD EPYC, AMD EPYC 9755, Intel Xeon, Intel Xeon 6975P-C).", "r²SCAN+rVV10 relaxations of a molecule in the DFT code, from several shapes and spins (2 atoms): 741 s on 8 vCPUs (Intel Xeon).", "search for the step's paths with the learned potential PET-MAD and D3(BJ) (66 atoms): 549 s on 16 vCPUs (AMD EPYC).", "starts for a second search with the learned potential PET-MAD and D3(BJ) (66 atoms): 167 s on 8 vCPUs (AMD EPYC).", "searches for saddles and their ends with a learned potential, and not DFT, 6 runs (66 atoms): 12 to 52 s each on one shared H100.", "single points on a second search's paths with the learned potential PET-MAD and D3(BJ) (66 atoms): 44 s on 4 vCPUs (AMD EPYC).", "r²SCAN+rVV10 search for saddles and their ends in the DFT code, with the learned potential PET-MAD choosing the steps, 2 runs (66 atoms): 6,655 to 27,999 s each on 32 vCPUs (Intel Xeon, Intel Xeon 6975P-C).", "r²SCAN+rVV10 relaxation of a molecule in the DFT code, with the learned potential PET-MAD choosing the steps, 2 runs (2 atoms): 54 to 221 s each on 8 vCPUs (AMD EPYC, Intel Xeon).", "r²SCAN+rVV10 single point of a molecule in the DFT code, with a search for lower electronic states, 2 runs (2 atoms): 52 to 107 s each on 8 vCPUs (AMD EPYC).", "rev-vdW-DF2 single point of a molecule in the DFT code, with a search for lower electronic states (2 atoms): 115 s on 8 vCPUs (AMD EPYC).", "RPBE single point of a molecule in the DFT code, with a search for lower electronic states (2 atoms): 35 s on 8 vCPUs (AMD EPYC).", "rev-vdW-DF2 single point, with a search for lower electronic states, 4 runs (66 atoms): 266 to 666 s each on 32 vCPUs (AMD EPYC, AMD EPYC 9755, Intel Xeon).", "RPBE single point, with a search for lower electronic states, 4 runs (66 atoms): 414 to 793 s each on 32 vCPUs (AMD EPYC 9755, Intel Xeon).", "rev-vdW-DF2 single points on 3 structures in the DFT code, with a search for lower electronic states (66 atoms): 957 s on 32 vCPUs (AMD EPYC).", "RPBE single points on 3 structures in the DFT code, with a search for lower electronic states (66 atoms): 1,630 s on 32 vCPUs (Intel Xeon).", "r²SCAN+rVV10 force constants by finite differences in the DFT code (64 atoms): 6,576 s on 16 vCPUs (Intel Xeon).", "r²SCAN+rVV10 force constants by finite differences in the DFT code, 5 runs (66 atoms): 2,909 to 6,311 s each on 32 vCPUs (AMD EPYC, AMD EPYC 9755).", "r²SCAN+rVV10 force constants by finite differences in the DFT code (2 atoms): 170 s on 8 vCPUs (AMD EPYC).", "relaxations with a learned potential, and not DFT (66 atoms): 1 s on one shared H100.", "r²SCAN+rVV10 rough relaxation of a proposed saddle across its mode in the DFT code, with the learned potential PET-MAD choosing the steps, 7 runs (66 atoms): 826 to 1,878 s each on 32 vCPUs (AMD EPYC 9755, Intel Xeon 6975P-C).", "r²SCAN+rVV10 rough relaxation of a proposed minimum in the DFT code, with the learned potential PET-MAD choosing the steps, 2 runs (66 atoms): 918 to 937 s each on 32 vCPUs (AMD EPYC 9755, Intel Xeon 6975P-C)."]}